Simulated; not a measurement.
{"formula": "Tl3ThF7", "space_group": "Cmcm", "property": "Bader charges", "method": {"name": "r²SCAN, with Bader's analysis of the density", "program": "our DFT code", "known_error": "In our tests on over 100 crystals, our DFT code's and VASP's mean charges of an element differed by 0.01 e in the median, and by about 0.3 e at most, in perchlorates, where our DFT code's match a calculation with all the electrons."}, "notes": ["Sites are numbered by element in the order of the structure's list, and are given only where an element's atoms differ by 0.05 e or more.", "A Bader charge is not an oxidation state: in a salt it's usually smaller, and in an alloy it also counts how the atoms share the space.", "Our own script averages the atoms' charges, and gives any maximum of the density on a bond between two like atoms of a non-metal or metalloid to those atoms.", "The values leave out spin–orbit coupling.", "The remaining notes are on the crystal's structure and ground state.", "Without spin–orbit coupling, the gap in r²SCAN of a halide of Tl or Pb is typically about 10% too narrow.", "With spin–orbit coupling a gap in r²SCAN is usually too narrow, so it needn't be nearer the real one than the gap without."], "caution": "The crystal's structure or ground state is in some doubt; see the notes after the results.", "structure": {"cell": {"a": 9.713, "b": 19.079, "c": 8.471}, "sites": [["Tl", "8f", 0, 0.1365, 0.0351], ["Tl", "8g", 0.1888, 0.9839, 0.25], ["Tl", "8g", 0.2309, 0.7577, 0.25], ["Th", "8f", 0, 0.3919, 0.5007], ["F", "4a", 0, 0, 0], ["F", "4c", 0, 0.323, 0.25], ["F", "4c", 0, 0.4514, 0.25], ["F", "4c", 0, 0.8608, 0.25], ["F", "8e", 0.3676, 0, 0], ["F", "8f", 0, 0.2766, 0.5664], ["F", "8g", 0.1281, 0.6054, 0.25], ["F", "16h", 0.2262, 0.3652, 0.0582]], "relaxed_in": "r²SCAN", "starting_structure": "a measured one from the Crystallography Open Database"}, "values": {"mean_charges_e": {"Tl": 0.85, "Th": 3.05, "F": -0.8}, "charges_of_unlike_sites_e": {"Tl1": 0.82, "Tl2": 0.87, "Tl3": 0.87}, "mean_basin_volumes_Å3": {"Tl": 27.8, "Th": 16.2, "F": 13.8}}, "ground_state": {"method": "r²SCAN", "program": "our DFT code", "energy_above_hull_meV_per_atom": 0, "magnetic_order": "none"}, "notes_on_the_results": {"notes": ["The remaining notes are on the crystal's structure and ground state.", "The crystal's relaxation began in space group P2_1/m with 44 atoms in the primitive cell, and ended within 0.03 Å of the higher symmetry of space group Cmcm.", "Learned potentials relaxed some other structures of this formula and put them higher, and DFT didn't calculate them, so one may still be lower.", "The ground state's band edges weren't searched for again with spin–orbit coupling, so its gap with that may be too wide."]}, "run_times": {"this_property": ["Our DFT code, r²SCAN single point with Bader charges (44 atoms, 60 k-points): 39 s on 16 vCPUs (AMD EPYC)."]}}